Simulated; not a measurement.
{"formula": "BaTiO3", "space_group": "P4mm", "property": "point defect", "of": {"defect": "Hf on Ba's site"}, "method": {"name": "DD-RSH-CAM supercell at one k-point, with the atoms relaxed from where r²SCAN left them after a search in PBEsol, and corrected for its size, with r²SCAN's changes of energy in a larger supercell of 130 atoms", "program": "Our DFT code for the hybrid's energies, with VASP 6.6.1 for the search and the defect's orbitals, our DFT code for the band gap and the permittivities, and pydefect 0.10.1 for the correction", "known_error": "Only four levels of V to Ni in semiconductors were checked, which were 0.5 eV from measured ones on average and up to 1.2; those tests had no larger supercell, no relaxation in the hybrid and no 4d or 5d guest. This method failed a later check on impurities of many sorts, though it would have passed without the cases in Ge. It missed 6 of 24 measured levels, and we allowed at most a fifth. With each missed one put at a band edge, it was off by 19% of the gap on average, and a guess of mid-gap by 28%. That leaves out 82 more, which it hadn't settled or hadn't been run for. Of the 17 in hosts other than Ge it missed 3, and was off by 14%, against that guess's 25%. Those checks against measurement, and any on this hybrid's levels in the notes, took its energies from VASP, and weren't repeated with our DFT code's, which are used here."}, "notes": ["Charges from +2 to 0 were calculated, in a supercell of 60 atoms whose images lie 9.8 Å apart. There, at one mean-value k-point, away from Γ, VASP relaxed 14 defect structures with PBEsol, and then, with r²SCAN, the best at each charge that the defect held. A relaxation stops, often at its first step in the second functional, once it is predicted to gain under 4 meV more in the first or 8 meV in the second, and that gain is counted. One that runs out of steps may have up to 50 meV left. The size correction (after Kumagai and Oba) uses a static permittivity taken as 21 to over 200 by axis. In our DFT code's perturbation theory with r²SCAN a polar vibration is imaginary, at 129i cm⁻¹, so the crystal has no static permittivity of its own, and that vibration is taken as real and very soft.", "Where Hf has a partly filled d or f shell, its levels are less sure, since its starting structures and spins come from semilocal functionals, and a hybrid too can misplace such a shell.", "Each charge's spin was chosen at a k-point that splits degenerate levels, and in PBEsol unless another came close there, so a higher one may be the true one. Only the nearest neighbours are listed, so longer bonds may be left out.", "Spin–orbit coupling is left out, though it is strong in the 5d shell of Hf, so any level or spin that involves that shell is less sure.", "The remaining notes are on the crystal's structure and ground state.", "The gap in r²SCAN is typically 20 to 30% too narrow, by our tests."], "caution": "Some of these results are doubtful; see the notes after them.", "values": {"host_band_gap_eV": 4.37, "stable_charges": [2, 1, 0], "further_charges_may_be_stable": true, "transition_levels": [{"charges": "+2/+1", "above_valence_band_eV": 3.62, "below_conduction_band_eV": 0.75}, {"charges": "+1/0", "above_valence_band_eV": null, "below_conduction_band_eV": null}], "capture_of_a_carrier": {"charge_before": 1, "captures": "hole", "zero_phonon_line_eV": 3.62, "relaxation_energy_eV": 1.27, "mean_phonon_energy_meV": 79, "huang_rhys_factor": 16.0, "classical_barrier_to_nonradiative_capture_eV": 1.1, "emission_peak_if_radiative_eV": 2.36, "emission_width_at_300_K_eV": 0.78}}, "structure": {"cell": {"a": 3.972, "c": 4.113}, "sites": [["Ba", "1a", 0, 0, 0], ["Ti", "1b", 0.5, 0.5, 0.4819], ["O", "1b", 0.5, 0.5, 0.0391], ["O", "2c", 0.5, 0, 0.5222]], "relaxed_in": "r²SCAN", "starting_structure": "a measured one from the Crystallography Open Database"}, "ground_state": {"method": "r²SCAN", "program": "our DFT code", "energy_above_hull_meV_per_atom": 0, "magnetic_order": "none"}, "notes_on_the_results": {"notes": ["By its imaginary polar vibration the perfect crystal would distort at 0 K, and these numbers are for the undistorted form.", "VASP then relaxed the perfect cell and two of the defect's structures in DD-RSH-CAM, on the same lattice. The perfect cell's atoms moved by up to 0.04 Å, which gained 0.24 eV, and the defect's structures were given the same moves beforehand. The valence-band top is the perfect cell's highest level, moved by r²SCAN's step from its k-point to the true top. The gap of 4.37 eV is DD-RSH-CAM's by our DFT code on r²SCAN's structure, plus the 0.09 eV by which relaxing widened it at the cell's k-point. DD-RSH-CAM's share of exact exchange falls from 100% at short range to 18% at long range, which is the inverse of the crystal's electronic permittivity, and is half way between at 0.3 Å. Where a band edge is made of d levels whose shell isn't full, DD-RSH-CAM's gap can be far too wide: by 1 to 3 eV in the monoxides from MnO to NiO (Liu et al., 2020, J. Phys.: Condens. Matter 32, 015502). In our tests it is 0.7 eV too wide in TiO₂, whose shell is empty, and in LiCoO₂, whose cobalt has no moment, it is 6.5 eV where HSE06 gives 4.2. Our DFT code then relaxed each of VASP's DD-RSH-CAM supercells further, with its own PAW files, starting from VASP's spins, and sought no other spin. The hybrid's structures, energies and forces, the potentials for its size corrections and the perfect cell's moves, gain and levels are all our DFT code's. VASP's runs give only the shapes and heights of the defect's orbitals, which decide whether a state counts, and the atoms' shares of the spin.", "With r²SCAN, VASP also relaxed the states that are stable or nearly so in a larger supercell, of 130 atoms whose images lie 12.6 Å apart, and corrected them likewise. That changed their energies by 0.00 eV at +2. DD-RSH-CAM wasn't run in that cell, and its energies at those charges are given the same changes.", "As the Fermi level rises through the gap, the defect's charge goes from +2 to +1, then 0. (+2/+1) lies 3.62 eV above the valence-band top and 0.75 eV below the conduction-band bottom. (+1/0) isn't settled: at a charge of 0, a further electron may well be held like the one before it, but this method can't show by how much. It isn't known whether the defect can turn negative.", "Counting from the valence-band top, the study from r²SCAN's energies, in HSE06's gap of 3.3 eV, has (+2/+1) shallow, under 0.01 eV from the conduction-band bottom by a hydrogen-like model; (+1/0) shallow, under 0.01 eV from the conduction-band bottom by a hydrogen-like model. That study's figures are by VASP.", "At a charge of +2, it has 6 O at 2.01 to 2.51 Å, where Ba had 12 O at 2.77 to 2.95 Å (of which 6 O are now 3.07 to 3.79 Å away), and lies 0.9 Å off the site. At a charge of +1, with one unpaired electron and 95% of the atoms' spin on one Ti, it has 7 O at 2.02 to 2.91 Å, where Ba had 12 O at 2.77 to 2.95 Å (of which 5 O are now 3.22 to 3.77 Å away), and lies 0.9 Å off the site.", "At a charge of +1 the defect can capture a hole from the valence-band top, which frees 3.62 eV. The atoms then move, and give 1.27 eV to phonons, so the emission peaks at 2.36 eV. Of that relaxation, 0.34 eV is the correction for the cell's size, mostly for the ions' polarisation beyond it. The motion and its forces are only those within the cell. By the forces that set off that motion, the phonons' mean energy is 79 meV, and so the Huang–Rhys factor is 16. That makes the band 0.75 eV wide at half its height in the cold, and 0.78 eV at 300 K. The two states' parabolas cross 1.1 eV up, which is the classical barrier to capture without light. Any error in DD-RSH-CAM's gap passes into these energies. Stiff modes rule the phonons' mean energy, so the Huang–Rhys factor is a lower bound. This isn't the light of a transition within Hf's own d or f shells, which wasn't calculated. This hybrid's light wasn't checked against measurement.", "Another form of this crystal is 2 meV per atom lower, so this one may be unstable to a distortion that this supercell can't hold.", "The functionals r²SCAN, HSE06 and DD-RSH-CAM agree that this defect can turn positive (a donor level), and that it is stable at a charge of +2, +1 and 0. A level counts here however deep it is, and needn't dope the crystal. Further charges may be stable in each. The one level that can be compared is (+2/+1): r²SCAN, HSE06 and DD-RSH-CAM put it 100%, 97% and 83% of the way up their gaps, and differ by 17% of the gap. In r²SCAN it is taken as shallow, with a hydrogen-like model's depth. Levels that aren't settled in HSE06 or DD-RSH-CAM are left out of this comparison, and the functionals may differ more on those. These results aren't independent: each hybrid starts from r²SCAN's structures and spins and tries no other charge, and r²SCAN takes HSE06's band edges. For r²SCAN this comparison takes VASP's results."]}, "run_times": {"this_property": ["Our DFT code, r²SCAN DFPT permittivity and Born charges with their ground state (5 atoms, 250 k-points, further k-points of its own for the field's response): 17 s on 4 vCPUs (Intel Xeon).", "Our DFT code, RPA@r²SCAN dielectric matrix at one q-point with its ground state (5 atoms, 8 k-points, 582 empty bands, 150 eV screening cutoff): 5 s on 4 vCPUs (AMD EPYC).", "Our DFT code, DD-RSH-CAM single point (5 atoms, 128 k-points): 12 s on 16 vCPUs (AMD EPYC).", "Our DFT code, r²SCAN single point (5 atoms, 128 k-points): 5 s on 4 vCPUs (AMD EPYC).", "Our DFT code, HSE06 single point (5 atoms, 128 k-points): 11 s on 16 vCPUs (AMD EPYC).", "Our DFT code, r²SCAN single point with band energies (5 atoms, 250 k-points, bands at 4 k-points): 5 s on 4 vCPUs (AMD EPYC).", "Our DFT code, r²SCAN DFPT Γ-point phonons, permittivity and Born charges with their ground state (5 atoms, 250 k-points, further k-points of its own for the field's response): 31 s on 4 vCPUs (Intel Xeon).", "pydefect, finite-size charge corrections, 20 runs: 2 to 8 s each on 4 vCPUs, summing to 76 s.", "pydefect, finite-size charge corrections: 4 s on 16 vCPUs (AMD EPYC).", "Our DFT code, DD-RSH-CAM single point of a supercell (60 atoms, 1 k-point): 2.8 min on 4 vCPUs (Intel Xeon).", "Our DFT code, DD-RSH-CAM single point of a supercell (60 atoms, 1 k-point): 30 s on 16 vCPUs (Intel Xeon).", "Our DFT code, DD-RSH-CAM further relaxation of a supercell's atoms, 4 runs (60 atoms, 1 k-point): from 5.2 min (4 steps) to 2.9 h (spin-polarised, 12 steps) on 4 vCPUs (Intel Xeon), summing to 4.7 h.", "Its runs, timed or not, include those on the perfect crystal, and the semilocal search for the defect's structures."]}}